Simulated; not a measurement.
{"material": "amorphous Hf₇₇Nb₂₃ oxide", "nominal_atomic_percent": {"Hf": 24.72, "Nb": 7.38, "O": 67.9}, "how_its_cells_were_made": "The learned potential PET-MAD-S 1.6 cooled 6 melts of about 102 atoms (starting temperature 4100 to 4400 K) at 89 to 98 K/ps, with its pressure corrected to DFT's, to 45% of their starting temperature, and then to 300 K in a few ps. VASP, in r²SCAN+rVV10 without spin, then relaxed each glass's atoms and volume at 0 K. Springs kept the hot anions from pairing. So fast a quench leaves more disorder than a real glass has, and the composition may really crystallise or unmix.", "cell": "Number 5 of 6. One cell's values scatter about the glass's.", "atoms_in_the_cell": {"Hf": 25, "Nb": 8, "O": 70}, "structure": {"method": "A learned potential's quench, last relaxed in r²SCAN+rVV10 by our DFT code.", "cubic_cell_side_angstrom": 10.905, "positions_angstrom": {"Hf": [[7.41, 4.58, 7.37], [2.39, 2.82, 0.56], [4.82, 6.29, 3.0], [3.27, 1.45, 3.37], [10.19, 6.87, 8.88], [8.96, 9.9, 5.48], [5.49, 2.96, 1.72], [10.73, 5.63, 5.86], [9.89, 10.29, 10.25], [7.53, 7.58, 3.82], [1.64, 10.24, 1.36], [1.97, 5.01, 8.78], [7.2, 7.82, 7.75], [10.39, 1.62, 2.62], [5.0, 4.8, 10.21], [9.15, 2.32, 5.8], [1.35, 8.33, 6.21], [1.82, 6.71, 0.8], [4.16, 6.72, 6.87], [5.92, 1.57, 5.36], [10.38, 2.52, 8.9], [10.58, 7.43, 3.08], [7.92, 4.32, 3.98], [4.12, 9.56, 4.48], [7.1, 2.0, 9.35]], "Nb": [[5.61, 10.43, 7.88], [9.74, 4.66, 0.84], [4.5, 10.82, 0.09], [1.97, 10.54, 8.99], [1.02, 0.64, 5.94], [2.87, 3.94, 5.46], [7.65, 10.43, 1.96], [7.52, 7.26, 0.37]], "O": [[6.75, 5.74, 10.63], [7.39, 9.9, 7.57], [5.37, 8.07, 4.03], [9.52, 8.71, 9.06], [2.12, 6.35, 7.05], [6.2, 3.86, 8.79], [8.44, 1.16, 2.13], [1.95, 8.97, 8.04], [7.94, 8.14, 5.79], [10.79, 2.09, 6.91], [2.04, 10.11, 5.24], [2.96, 10.24, 2.95], [3.95, 10.51, 9.03], [9.34, 6.43, 10.78], [0.3, 5.81, 1.7], [4.24, 1.29, 1.46], [6.28, 7.38, 1.84], [0.95, 9.53, 10.38], [10.56, 7.36, 6.93], [4.17, 3.0, 10.54], [8.89, 1.13, 9.8], [4.22, 2.62, 4.97], [1.54, 1.32, 2.19], [10.57, 10.88, 1.29], [5.06, 0.48, 3.85], [5.22, 8.42, 7.61], [1.88, 1.95, 4.84], [3.98, 5.85, 8.83], [4.87, 10.64, 6.12], [8.4, 6.17, 8.14], [8.4, 9.46, 0.55], [8.32, 4.55, 1.94], [9.05, 4.45, 5.96], [7.87, 0.78, 5.52], [2.5, 0.72, 10.75], [3.96, 5.48, 5.0], [6.11, 0.24, 9.77], [3.52, 9.35, 0.47], [10.71, 10.04, 6.52], [6.51, 2.85, 3.38], [6.89, 8.15, 9.76], [7.03, 3.32, 5.72], [8.71, 7.5, 2.16], [9.48, 3.01, 3.89], [0.27, 0.66, 9.17], [5.15, 4.91, 1.49], [3.36, 8.13, 5.71], [3.2, 6.88, 2.17], [0.01, 3.19, 1.38], [2.12, 0.8, 7.46], [9.3, 6.14, 4.22], [8.48, 2.78, 7.87], [10.32, 0.8, 4.6], [6.14, 6.11, 6.93], [9.36, 3.82, 10.16], [3.31, 3.27, 2.44], [6.02, 1.41, 7.5], [6.6, 5.79, 4.02], [0.05, 4.89, 7.94], [0.97, 8.35, 1.8], [7.57, 9.7, 3.68], [1.25, 3.22, 9.7], [2.93, 3.83, 7.25], [6.71, 2.66, 0.26], [0.87, 7.03, 4.66], [5.93, 10.39, 1.35], [1.11, 6.64, 9.76], [2.67, 4.96, 0.04], [9.97, 9.01, 4.06], [1.12, 4.36, 5.03]]}}, "density": {"method": "The volume that VASP's r²SCAN+rVV10 gave after the learned potential's quench.", "known_error": "It was 4% from the measured density (root mean square) in 45 oxide glasses and dense films.", "g_per_cm3": 8.1}, "thermal_conductivity": {"method": "Calculated by the harmonic theory of Allen and Feldman, in r²SCAN+rVV10 without spin, by our plane-wave PAW DFT code. That relaxed the cell's atoms again at its volume, to 0.003 eV/Å, and found its force constants by perturbation theory, at 500 eV and Γ. They were interpolated to 4×4×4 wavevectors, with the long-ranged forces of the Born charges. A mode's diffusivity sums its couplings to the others by the heat flux, and we gave that sum's delta function a Gaussian's standard deviation of 1.1 meV, which is four spacings of the lower half of the modes. The modes have Bose–Einstein statistics, and the structure is frozen at every temperature. Anharmonicity, the long free paths of sound waves, any electrons' heat and a film's interfaces are left out.", "known_error": "It usually reads low, and it failed its check on films. For about 55 bulk oxide glasses at room temperature, it gave a median 0.8 of the measured value, and 0.65 to 1.1 for eight in ten. About a quarter of those were measured as diffusivities, which we multiplied by our own heat capacities. For 19 oxide and nitride films the median was 0.8 too, but that range was 0.5 to 1.6, and it predicted the changes between one laboratory's films no better than assuming none. In–Zn and In–Ga–Zn oxides read 0.45 to 0.75, and no oxide of Hf or Zr could be checked. Other temperatures are nearly unchecked, and the cold values can be much lower still, as Si₃N₄'s was at 100 K.", "at_300_k_w_per_m_k": 0.837, "along_x_y_and_z_at_300_k_w_per_m_k": [0.88, 0.811, 0.821], "by_temperature_w_per_m_k": {"100 K": 0.408, "150 K": 0.563, "200 K": 0.682, "250 K": 0.771, "300 K": 0.837, "400 K": 0.922, "500 K": 0.971, "600 K": 1.0}}, "dielectric_response": {"method": "Perturbation theory in r²SCAN+rVV10 by our DFT code, on a shifted 2×2×2 mesh, with the ions' part from the harmonic modes at Γ. One soft mode can dominate that part in a cell.", "known_error": "These weren't themselves checked against measurements. In 356 oxide cells both constants were a median 2% above those of a method in VASP, whose static constant erred by about 25% against measured oxides. That one was 1.6 to 1.8 times too high for five of nine films with much La or Zr, and only 0.4 to 0.6 of the four highest measured constants, those of Nb₂O₅, SrTa₂O₆, LaLuO₃ and a bismuth borate.", "electronic_dielectric_constant": 4.51, "static_dielectric_constant": 21.4, "mean_born_charges_e": {"Hf": 5.16, "Nb": 5.75, "O": -2.5}}, "run_times": ["r²SCAN+rVV10 relaxation, perturbation theory with a field and Allen–Feldman sums in our DFT code (103 atoms): 778 s on 16 vCPUs (AMD EPYC)."]}